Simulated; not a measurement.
{"formula": "LiMg2InSe4", "space_group": "Pmn2_1", "property": "point defect", "of": {"defect": "Mg vacancy"}, "method": {"name": "r²SCAN+rVV10 supercell at one k-point, searched from several starting structures in PBEsol, corrected for its size, and set against HSE06's band edges", "program": "VASP 6.6.1, with our DFT code for the band edges and the permittivity, and pydefect 0.10.1 for the correction"}, "notes": ["Charges from +4 to −2 were calculated, in a supercell of 48 atoms whose images lie 9.9 Å apart. There, at one mean-value k-point, away from Γ, VASP relaxed 53 defect structures with PBEsol, and then, with r²SCAN+rVV10, the best at each charge that the defect held. A relaxation stops, often at its first step in the second functional, once it is predicted to gain under 4 meV more in the first or 8 meV in the second, and that gain is counted. One that runs out of steps may have up to 50 meV left. The size correction (after Kumagai and Oba) uses a static permittivity of 7.0 to 7.6 by axis.", "The remaining notes are on the crystal's structure and ground state.", "The gap in r²SCAN+rVV10 is typically 20 to 30% too narrow, by our tests."], "caution": "Some of these results are doubtful; see the notes after them.", "values": {"stable_charges": null, "transition_levels": null, "formation_energy_with_fermi_level_at_valence_band_top_eV": null, "formation_energy_with_fermi_level_in_mid_gap_eV": null}, "structure": {"cell": {"a": 8.431, "b": 7.248, "c": 6.813}, "sites": [["Li", "2a", 0, 0.1624, 0], ["Mg", "4b", 0.2486, 0.3324, 0.4988], ["In", "2a", 0, 0.8309, 0.4977], ["Se", "2a", 0, 0.1668, 0.6269], ["Se", "2a", 0, 0.8313, 0.1171], ["Se", "4b", 0.246, 0.3326, 0.1211]], "relaxed_in": "r²SCAN+rVV10", "starting_structure": "a calculated one from the Alexandria database"}, "ground_state": {"method": "r²SCAN+rVV10", "program": "our DFT code", "energy_above_hull_meV_per_atom": 13, "magnetic_order": "none"}, "notes_on_the_results": {"notes": ["The band edges are HSE06's, by our DFT code, 3.1 eV apart. Aligned by the mean electrostatic potential, HSE06's valence-band top lies 0.32 eV below r²SCAN+rVV10's, and its conduction-band bottom 0.15 eV above r²SCAN+rVV10's, whose gap is 2.64 eV with the supercell's settings. Unless it is said below, a deep level stays put while those edges move, so its depth changes by that edge's shift.", "The defect's levels aren't settled, since at a charge of +4 the whole cell rearranged. Started from the same rearrangement, the perfect supercell gains nothing that matters in PBEsol, so the rearrangement is the defect's own, and reaches too far for this cell.", "The study goes on without counting those runs of the defect, so none of the numbers below is settled. As the Fermi level rises through the gap, the defect's charge goes from +2 to −1, then −2. (+2/−1) isn't settled: at a charge of +1, no state was found that holds its electron, but with a calculated band mass of 0.27 free-electron masses that would be bound too tightly for a hydrogen-like model. Whatever that state's energy, the charges +2 and 0 cross 0.96 eV above the valence-band top and 2.15 eV below the conduction-band bottom. (−1/−2) lies 1.78 eV above the valence-band top and 1.33 eV below the conduction-band bottom: its hole traps itself on a single Se (one with 1 In, 1 Li and 1 Mg neighbours). That comes from the closed shell's own orbital, counted from the band edge, which avoids the self-interaction that spreads such a carrier. This level moves with that edge, so HSE06's shift is no part of its depth.", "At a charge of −2, its 4 nearest Se (at first 2.57 Å away) move about 0.15 Å inwards. At a charge of +2, one Se atom nearby moves 3.2 Å, into the empty site, and then has 3 Se at 2.54 to 2.62 Å. At a charge of −1 the defect has the trapped hole. 76% of its orbital is on one Se. The Se's bond to Mg, of 2.51 Å, lengthens by 0.11 Å, its bond to In, of 2.51 Å, lengthens by 0.12 Å, and its bond to Li, of 2.52 Å, lengthens by 0.12 Å. The Se moves 0.31 Å relative to those neighbours.", "Formation energy, not settled: 1.79 eV with the Fermi level in mid-gap (0.77 eV at the valence-band top and −1.09 eV at the conduction-band bottom), under the conditions of growth that favour the defect most, with a chemical potential, counted from the element at 0 K, of −2.88 eV for Mg, in equilibrium with solid MgSe from the Materials Project and solid MgSe₂ from the Materials Project. Under the conditions that favour it least, it costs 1.25 eV more. Where the energy is below zero, the defect would form until it had moved the Fermi level. These energies put the crystal 13 meV per atom above its competing phases of other formulas, which is within the functional's error, so it is taken as level with them, which narrows the chemical potentials' range or fixes them.", "At a charge of −1 the defect can capture an electron from the conduction-band bottom, which frees 1.33 eV. Its luminescence isn't settled, since its levels aren't, so these numbers are only for information. The atoms then move, by 4.2 amu^½ Å in mass-weighted distance, and give 0.46 eV to phonons, so the emission peaks at 0.86 eV. Of that relaxation, 0.12 eV is the correction for the cell's size, mostly for the ions' polarisation beyond it. The motion and its forces are only those within the cell. By the forces that set off that motion, the phonons' mean energy is 27 meV, and so the Huang–Rhys factor is 17. That makes the band 0.27 eV wide at half its height in the cold, and 0.38 eV at 300 K. The two states' parabolas cross 0.40 eV up, which is the classical barrier to capture without light. Any error in HSE06's gap passes into these energies.", "At a charge of +4, +2, +1 and 0 at least one starting structure didn't settle, or rearranged the whole cell, and is left out. At a charge of 0 or above, the vacancy's holes can bond the anions around it in many ways. So further starting structures brought those anions together, or moved one towards the empty site. The most promising new structures, if any, were also relaxed in r²SCAN+rVV10, and count where it finds them clearly lower. A still lower one isn't ruled out.", "These further numbers aren't settled. A state at a charge of +1 isn't counted, since this method can't put a further, loosely held hole on the same footing as the trapped first one. Another state at a charge of +4 isn't counted, since the whole cell rearranged. If they are counted, then by r²SCAN+rVV10's own states, at +4, +3, +2, +1, 0, −1 and −2, without the trapped one, the metastable (+2/+1) lies 1.37 eV above the valence-band top, and the uncounted state at a charge of +4 misses being stable by 0.55 eV.", "At a charge of +2 it has in effect become Se on Mg's site beside a vacancy of Se. No barrier to that change was calculated, so a plain vacancy may persist, with other levels. Only the nearest neighbours are listed, so longer bonds may be left out."], "on_the_method": {"known_error": "This sort of defect wasn't checked systematically, but donors' levels deeper than 0.1 eV were 0.4 eV from measured ones on average, and anion vacancies' 0.6 eV; formation energies were 0.5 eV off for Schottky and Frenkel pairs, nearly all in halides, and a like calculation of neutral oxygen vacancies was 0.8 eV off."}}, "run_times": {"this_property": ["Our DFT code, r²SCAN single point, 2 runs (16 atoms): 16 s (24 k-points) and 33 s (96 k-points) on 4 vCPUs (Intel Xeon).", "Our DFT code, r²SCAN single point with band energies (16 atoms, 24 k-points, bands at 54 k-points): 28 s on 16 vCPUs (Intel Xeon).", "Our DFT code, r²SCAN single point with band energies, 2 runs (16 atoms, bands at 4 k-points): 20 s (24 k-points) and 26 s (54 k-points) on 4 vCPUs (Intel Xeon).", "Our DFT code, HSE06 single point with band energies (16 atoms, 36 k-points, bands at 2 k-points): 3.5 min on 16 vCPUs (Intel Xeon).", "Our DFT code, r²SCAN DFPT Γ-point phonons, permittivity and Born charges with their ground state (16 atoms, 36 k-points, further k-points of its own for the field's response): 2.1 min on 16 vCPUs (Intel Xeon).", "pydefect, finite-size charge corrections, 58 runs: 2 to 5 s each on 4 vCPUs, summing to 2.4 min.", "Its runs, timed or not, include those on the perfect crystal, and any on an element, but not those behind its hull of competing phases."]}}